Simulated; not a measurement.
{"formula": "CaMg5P4", "space_group": "P-3m1", "property": "band gap", "method": {"name": "HSE06, without phonons or spin–orbit coupling, but for the values that name the coupling", "program": "dft", "known_error": "In our tests on 150 semiconductors to which it gave 1 to 4 eV, HSE06 missed the measured gap by 0.3 eV on average, and was up to about 1 eV too narrow in ionic ones."}, "values": {"band_gap_eV": 1.97, "gap_type": "indirect", "valence_top_at": "Γ", "conduction_bottom_at": "M", "least_direct_gap_eV": 2.79, "least_direct_gap_at": "Γ", "band_gap_with_spin_orbit_eV": 1.97}, "structure": {"cell": {"a": 4.188, "c": 13.488}, "sites": [["Ca", "1a", 0, 0, 0], ["Mg", "1b", 0, 0, 0.5], ["Mg", "2d", "1/3", "2/3", 0.1894], ["Mg", "2d", "1/3", "2/3", 0.6709], ["P", "2d", "1/3", "2/3", 0.3864], ["P", "2d", "1/3", "2/3", 0.8684]], "relaxed_in": "r²SCAN", "starting_structure": "a calculated one, made by putting other elements into a structure from the Materials Project or the Crystallography Open Database and relaxing it with the learned potential PET-OMat"}, "ground_state": {"method": "r²SCAN", "program": "dft", "energy_above_hull_meV_per_atom": 21, "band_gap_eV": 1.67, "magnetic_order": "none"}, "notes_on_the_results": {"notes": ["Spin–orbit coupling doesn't change the gap in r²SCAN on this structure, and so is taken not to change HSE06's."]}, "run_times": {"this_property": ["HSE06 single point with band energies (10 atoms, 72 k-points, bands at 1 k-point): 27 s on 16 vCPUs (AMD EPYC).", "r²SCAN+SOC single point with band energies (10 atoms, 72 k-points, with a search for the band edges over many further k-points): 9 s on 16 vCPUs (AMD EPYC).", "Together these used 9.6 vCPU-minutes.", "Of these, the runs added for a study of the band edges with spin–orbit coupling (methods run: r²SCAN+SOC) used 2.4 vCPU-minutes.", "A calculation may also rest on runs that weren't added for it."]}}